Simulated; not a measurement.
{"formula": "NiPtBi", "space_group": "P-3m1", "property": "optical response and colour of a metal", "method": {"name": "r²SCAN+rVV10", "program": "dft", "known_error": "In our tests on 21 metals, its reflectance near 633 nm missed the measured one by 4 percentage points in the median, but by 19 to 28 in copper, TiN and AuAl₂, and in an earlier test by 38 in VN."}, "notes": ["The spectrum is that of independent particles, without local fields or spin–orbit coupling. The free electrons' damping isn't calculated, but taken as 0.1 eV. The transitions between bands are smeared by 0.1 eV, and their lifetimes, which would smooth peaks and dips, are left out.", "A reflectance is a flat surface's at normal incidence, and the colour is that of its mirror reflection in daylight. They and ε are means over polarisations. The film is free-standing and has that mean ε, and the sunlight is AM1.5G. The sphere is far smaller than the wavelength, and a value for a range is a mean over photon energy.", "These are the figures of the magnetic order that is given, and can change much with that order. The plasma energy and colour can be far off if the moments are false. Local fields would change ε most for light polarised perpendicular to its layers.", "The lowest plasmon is taken as the first energy at which ε₁ rises through zero with an ε₂ under 2, or under 5 if that zero is sharp. The strongest peak of energy loss can lie far higher. Over 8 eV ε₁ often grazes zero, so the plasmon can be many eV wide, and another zero could have counted. Its energy hasn't been tested against measurement."], "caution": "The crystal's structure or ground state is in some doubt; see the notes after the results.", "values": {"unscreened_plasma_energy_of_free_electrons_eV": 3.96, "least_unscreened_plasma_energy_over_polarisations_eV": 2.82, "polarisation_of_plasmon_and_onset": "across c", "lowest_plasmon_eV": 13.33, "interband_onset_eV": null, "reflectance_percent": {"450 nm": 59, "550 nm": 60, "633 nm": 60, "650 nm": 60}, "permittivity_at_633_nm": {"ε1": -4.4, "ε2": 21}, "interband_ε2": {"0.5 eV": 76, "0.75 eV": 64, "1 eV": 50, "1.25 eV": 42, "1.5 eV": 30, "2 eV": 21, "3 eV": 13, "5 eV": 6.6}, "plasmonic_quality_−ε1/ε2_at_633_nm": 0.21, "colour_CIELAB": {"L*": 82, "a*": -1, "b*": 1, "C*": 1}, "sunlight_absorbed_by_an_opaque_piece_percent": 36, "daylight_through_a_10_nm_film_percent": 20, "width_of_hyperbolic_range_eV": 0.0, "absorption_of_a_small_sphere_in_water_um2_per_um3": {"400 to 700 nm": 15, "700 to 1350 nm": 4.0}, "mean_interband_ε2_from_800_to_2500_nm": 51}, "structure": {"cell": {"a": 4.04, "c": 8.304}, "sites": [["Ni", "2d", "1/3", "2/3", 0.0158], ["Pt", "2c", 0, 0, 0.1591], ["Bi", "2d", "1/3", "2/3", 0.6715]], "relaxed_in": "r²SCAN+rVV10", "starting_structure": "a calculated one from the Alexandria database"}, "ground_state": {"method": "r²SCAN+rVV10", "program": "dft", "energy_above_hull_meV_per_atom": 109, "magnetic_order": "ferromagnetic", "kind_of_order_is_decided_in_this_method": false}, "notes_on_the_results": {"notes": ["The free electrons' plasma energy is 3.96 eV (4.4 across c and 2.8 along c). The plasmon is given for light polarised across c, where the crystal conducts best. With the transitions between bands, the lowest plasmon lies at 13.33 eV, where that polarisation's ε₁ rises through zero and ε₂, with the free electrons' part, is 1.5.", "For light polarised across c, the ε₂ of the transitions between bands is already over 1 at 0.3 eV, the lowest energy that is looked at, so no onset is given. A clear window, in which it stays under 1 just above the plasmon, is looked for only where the plasmon lies under 5 eV.", "At 633 nm, by axis, ε is −8.0 + 20i across c and 2.9 + 23i along c. Depending on the polarisation, it reflects 62% across c and 54% along c, a contrast of 8 points.", "The absorption of a small sphere of it in water has no strong, clear peak between 0.5 and 5 eV, but rises to 68 μm² per μm³ by 5 eV. The sphere's plasmon needs ε₁ near −3.5 and a small ε₂.", "From 4.44 eV to 5.26 eV, ε₁ is negative for one polarisation and positive for another, and that is the widest of several such stretches. But to count as hyperbolic it has to be larger in size than ε₂ in both, and no such range is 0.05 eV wide. Within that stretch it comes nearest at 4.76 eV, where ε is −1.6 + 5.4i across c and 1.7 + 7.2i along c.", "The remaining notes are on the crystal's structure and ground state.", "The magnetic order is undecided, since the lowest states are too close to rank with confidence. DFT often gives a metal weak moments that the real one lacks, so this one's may not be real."]}, "run_times": {"this_property": ["r²SCAN+rVV10 single point with independent-particle optics (6 atoms, 882 k-points, 108 bands, k·p interpolation between the k-points, spin-polarised): 51 s on 16 vCPUs (AMD EPYC)."]}}